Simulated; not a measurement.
{"formula": "Pr2Ru3Ge5", "space_group": "Ibam", "property": "electric field gradients and quadrupole couplings", "method": {"name": "r²SCAN", "program": "our DFT code", "known_error": "In our tests on 74 crystals, 83 quadrupole couplings of various elements lay typically 10% from the measured ones, and within 25% four times in five, though small ones can be far off."}, "notes": ["The gradients are for atoms at rest. Vzz is the tensor's principal value of largest size. A coupling is the size of eQVzz/h, for the isotope's tabulated quadrupole moment Q (Stone, IAEA, INDC(NDS)-0833, 2021). A site's number counts its element's sites in the structure's order.", "In our tests on five metals of lanthanides with 4f in the core, each relaxed in both codes, our DFT code's and VASP's gradients at atoms other than the lanthanide and Pt differed by up to a quarter, and small ones and their asymmetries by more.", "Any hyperfine field from the 4f moments of Pr is left out.", "The remaining notes are on the crystal's structure and ground state.", "Pr is calculated as trivalent, with its 4f electrons held in the core, so their moment and levels are left out. Its PAW file is pslibrary's, regenerated with an added f projector that was set by agreement with VASP."], "caution": "Some of these results are doubtful; see the notes after them.", "structure": {"cell": {"a": 9.985, "b": 12.491, "c": 5.887}, "sites": [["Pr", "8j", 0.2315, 0.364, 0], ["Ru", "4a", 0, 0, 0.25], ["Ru", "8j", 0.094, 0.6452, 0], ["Ge", "4b", 0.5, 0, 0.25], ["Ge", "8g", 0, 0.2111, 0.25], ["Ge", "8j", 0.1689, 0.092, 0]], "relaxed_in": "r²SCAN", "starting_structure": "a calculated one from the Materials Project"}, "values": {"sites": {"Pr": {"Vzz_1e21_V_per_m2": null}, "Ru1": {"Vzz_1e21_V_per_m2": 6.19, "asymmetry": 0.5, "isotope": "101Ru", "quadrupole_coupling_size_MHz": 68.8, "highest_NQR_line_MHz": 19.8}, "Ru2": {"Vzz_1e21_V_per_m2": -4.2, "asymmetry": 0.58, "isotope": "101Ru", "quadrupole_coupling_size_MHz": 46.7, "highest_NQR_line_MHz": 13.2}, "Ge1": {"Vzz_1e21_V_per_m2": -13.8, "asymmetry": 0.53, "Vzz_axis": "along b", "isotope": "73Ge", "quadrupole_coupling_size_MHz": 65.2, "highest_NQR_line_MHz": 10.6}, "Ge2": {"Vzz_1e21_V_per_m2": 10.4, "asymmetry": 0.51, "Vzz_axis": "at 69° to its shortest bond (to Ru)", "isotope": "73Ge", "quadrupole_coupling_size_MHz": 49.5, "highest_NQR_line_MHz": 8.06}, "Ge3": {"Vzz_1e21_V_per_m2": -13.2, "asymmetry": 0.54, "Vzz_axis": "at 20° to its shortest bond (to Ru)", "isotope": "73Ge", "quadrupole_coupling_size_MHz": 62.3, "highest_NQR_line_MHz": 10.1}}}, "ground_state": {"method": "r²SCAN", "program": "our DFT code", "energy_above_hull_meV_per_atom": 0, "magnetic_order_without_4f_moments": "none"}, "notes_on_the_results": {"notes": ["In 10²¹ V/m², Vzz comes out as +4.47 (asymmetry 0.70) at Pr. That isn't given as a value, since the 4f electrons are frozen as a round shell, which leaves out their own gradient.", "By Löwdin's projections, Ge1's p orbital along the axis of Vzz holds 1.05 electrons, and the two across it 0.85 each on average; Ge2's p orbital along the axis of Vzz holds 0.81 electrons, and the two across it 0.98 each on average; Ge3's p orbital along the axis of Vzz holds 1.06 electrons, and the two across it 0.86 each on average. These counts move charge from anions to cations, so they compare only between sites with like neighbours, and to about 0.03 electron. In our tests an imbalance of under 0.2 electron followed the gradient poorly.", "At Ru1 and Ru2, a coarser mesh of k-points may change the gradient by up to a quarter, or by 0.04 × 10²¹ V/m² where it is small."]}, "run_times": {"this_property": ["Our DFT code, r²SCAN single point with electric field gradients, 2 runs (20 atoms): 23 s (288 k-points) and 35 s (540 k-points) on 16 vCPUs (AMD EPYC).", "Our DFT code, r²SCAN single point (20 atoms, 288 k-points): 39 s on 16 vCPUs (AMD EPYC).", "Together these used 26 vCPU-minutes."]}}